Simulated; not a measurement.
{"formula": "Zn3Mn2Si4O14", "space_group": "C2/c", "property": "band gap", "method": {"name": "HSE06, without phonons or spin–orbit coupling", "program": "dft", "known_error": "In our tests on 44 magnetic insulators of 3d metals, HSE06 missed the measured gap, mostly an edge of absorption, by 0.7 eV on average, and was usually too wide."}, "notes": ["Excitations within a partly filled d shell can absorb light far below this gap.", "Coordinates of k are in the reciprocal axes of the conventional cell.", "The remaining notes are on the crystal's structure and ground state.", "r²SCAN+U can choose the wrong magnetic order, or give one to a crystal that really has none."], "caution": "The crystal's structure or ground state is in some doubt; see the notes after the results.", "values": {"band_gap_eV": 3.53, "gap_type": "direct", "valence_top_at": "Γ", "conduction_bottom_at": "Γ", "least_direct_gap_eV": 3.53, "sizes_of_the_largest_moments_within_atomic_spheres_μB": {"Mn": 3.34}}, "structure": {"cell": {"a": 16.433, "b": 7.686, "c": 9.837, "beta": 123}, "sites": [["Zn", "4e", 0, 0.3983, 0.25], ["Zn", "8f", 0.1643, 0.1127, 0.393], ["Mn", "4a", 0, 0, 0], ["Mn", "4e", 0, 0.7907, 0.25], ["Si", "8f", 0.1194, 0.3645, 0.1034], ["Si", "8f", 0.1836, 0.276, 0.703], ["O", "8f", 0.0496, 0.4042, 0.9108], ["O", "8f", 0.0678, 0.2428, 0.1745], ["O", "8f", 0.0745, 0.0401, 0.9109], ["O", "8f", 0.1032, 0.1342, 0.675], ["O", "8f", 0.1507, 0.468, 0.7243], ["O", "8f", 0.2039, 0.297, 0.5609], ["O", "8f", 0.2168, 0.2774, 0.1296]], "relaxed_in": "r²SCAN+U (U = 1.7 eV on Mn)", "starting_structure": "a calculated one from the Alexandria database"}, "ground_state": {"method": "r²SCAN+U", "program": "dft", "energy_above_hull_meV_per_atom": 82, "band_gap_eV": 1.98, "magnetic_order": "ferromagnetic", "kind_of_order_is_decided_in_this_method": false}, "notes_on_the_results": {"notes": ["Both edges belong to the majority spin.", "The valence bands are as high at the zone-boundary point k = (0.5, 0.5, 0), to within 0.01 eV.", "The remaining notes are on the crystal's structure and ground state.", "The magnetic order is undecided, since the lowest states are too close to rank with confidence."]}, "run_times": {"this_property": ["HSE06 single point with band energies (46 atoms, 16 k-points, bands at 3 k-points, spin-polarised): 75 s on 32 vCPUs (Intel Xeon)."]}}